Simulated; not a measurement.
{"subject": "A step of wet etching: the In–As bond of InCl₂(H₂O)–AsH₂, attacked in water by water, with 3 further water molecules", "context": "The cluster is a free molecule that stands for one site of InAs, with no lattice to hold it. A metal starts with at most four neighbours here, fewer than it has in many solids, and so may react far more easily than its film. Its levels include its uptake of water, which is taken to be fast, so they aren't like for like with a nonmetal's. It can take up only the case's own few waters, which it shares with any second metal, so it may still have too few. The etchant is met in rinses and every aqueous bath. Clusters and etchants are crossed systematically, so this needn't be a workable etch, and one step's rate isn't a film's etch rate.", "cluster_smiles": "[OH2]->[In:1]([Cl])([Cl])[AsH2:2]", "etchant_smiles": "[OH2:3]", "numbered_atoms": "1 is the centre, 2 leaves it, and 3 or an atom like it attacks. Protons on N, O, S and halogens are free to move, so the names are of the starting forms.", "total_charge": 0, "method": {"search": "A learned potential (OrbMol-v2), with a correction for the solvent that we fitted to DFT, searched at random for the complexes, intermediates and saddles, with protons passing directly or by way of the other molecules. It kept only paths on which the named etchant breaks the named bond, though a water may bind the centre too, and which leave the cluster's other bonds whole. So an attack by another of the molecules, on another bond or on a capping group may be faster. Most of that search ran on a quicker network that we taught to copy the potential, which then refined the lowest. A second search tried more of the waters on each metal, and other ways of sharing them and their protons, at the minima and saddles of the likelier paths, and a third did so again at those that then seemed to decide the barrier. DFT converged those that seemed clearly lower, and ωB97M-V chose among them. B3LYP-D4 binds each of a metal's ligands about 10 kJ/mol more weakly than ωB97M-V. That, and its liking for H₃O⁺, were then allowed for in choosing those forms, the paths and the side wells. All structures are closed shells, so no path by way of radicals, or of the solid's own electrons and holes, was searched.", "structures_and_vibrations": "B3LYP-D4 in PySCF, in a C-PCM continuum of water with SMD's radii (but at least 2 Å for metals), then converged the lowest candidates, followed each saddle downhill to both its ends by relaxations in short steps, and gave the vibrations, by differences of its forces. Its basis is def2-SVP on H to F, and def2-TZVP on heavier atoms without the main groups' f functions, with diffuse functions on N, chalcogens and halogens. Every structure, vibration and energy here is from DFT or beyond. ", "energies": "Final energies are single points by PySCF, in the def2-TZVPD basis with density fitting, in SMD's continuum of water at 25 °C, with SMD18's radii for Br and I and at least 2 Å for each metal. Elements past Kr have def2's scalar-relativistic core potentials, and there is no other relativity, no spin–orbit coupling and no counterpoise correction. The second continuum is C-PCM, with 1.2 times the van der Waals radii (1.32 Å for H, and at least 2.4 Å for metals) and no surface tensions. The values in a vacuum are on the same structures. There most ions with two or more negative charges don't bind their last electrons, which only the basis holds in. CCSD(T) is a composite estimate of its basis limit in a vacuum, with ωB97M-V's solvation energy added: Hartree–Fock in quadruple zeta, MP2's correlation extrapolated from triple and quadruple zeta (both by PySCF), and Psi4's DLPNO-CCSD(T) less its local MP2 in triple zeta, with its normal cut-offs, but for a tight one on pairs and looser ones on triples. The bases are jun-cc-pV(n+d)Z for H, B to F and Al to Cl, cc-pwCVnZ for the d block, and aug-cc-pwCVnZ less its highest diffuse shell for the heavier p block, with core potentials from Cu on. The d block's outer cores and the heavier p block's d shells are correlated, and other cores are frozen. On 14 small reactions of ours, the local approximation was 0.014 eV (0.6% of their mean size) from canonical CCSD(T) on average, and at most 0.04 eV (3%), and bound every complex a little too weakly.", "charges_and_bond_orders": "Charges, Wiberg's bond orders (both in intrinsic atomic orbitals) and frontier levels are ωB97M-V's in SMD. Atoms are numbered by their lines in that point's own structure, and angles are in degrees.", "free_energies": "A free energy adds to each method's energy the zero-point and thermal terms of a rigid rotor and harmonic oscillator, with Grimme's free-rotor entropy for soft modes, at 1 mol/L. Each state is the lowest arrangement that was found for it, with no symmetry number or entropy of conformers, so values are for one bond. Changes of conformer and of hydrogen bonds, the moves of protons away from an intermediate's centre or within the reactants' and products' complexes, and a metal's uptake of water are all taken to be fast.", "barriers_and_rates": "The barrier is the largest rise in free energy along the path, from the separate reactants, their complex, or any intermediate that is reached before that rise's top. B3LYP-D4, with estimated thermal terms, judges which minima off the path are so reached. But where such a minimum seemed deep enough to raise the barrier, and its way in lay within about 30 kJ/mol of that top, ωB97M-V at 25 °C settles it for all methods. Every method's barrier is along the path that is lowest by ωB97M-V, which needn't be its own lowest. Rates are Eyring's, with no tunnelling or recrossing. The continuum is that of pure water at 25 °C at every temperature, which is a rough stand-in for a hot or concentrated bath, and its own entropy is counted in the energy. Bringing molecules together costs a gas's entropy here, so a barrier from the separate reactants probably grows too fast with temperature, by roughly 15 kJ/mol in 100 K, and these rates give no reliable activation energy."}, "known_errors": "These calculations missed their check against measurements, in every method. On 31 measured rates of molecules in water, ωB97M-V's barriers are 13 kJ/mol (17%) off on average, which is over a hundredfold in rate. It orders 49 of 53 clearly different pairs of molecules' rates rightly, but its differences are about as far off as the measured ones are large. Against 19 etch rates of Si, Ge and their compounds, each taken as one site's barrier, it's 27 kJ/mol (30%) off, and orders only 16 of 21 clear pairs rightly, so it doesn't predict selectivities. Its 22 activation energies are 30 kJ/mol (51%) too low on average. No molecule tested an oxidation, fluoride's attack on Si, or any bond of Si or Ge but Si–O, and nothing tested HfO₂, ZrO₂, a low-k film or any III–V compound but AlN. For metals, ωB97M-V's barriers are 15 kJ/mol (29%) too low on average for eight exchanges on dissolved Al and Ga. Against nine etch rates of metals' oxides they are 44 (54%) too low, and order only 8 of 14 clear pairs rightly. In our own tests, three new searches in place of the one, with an earlier and less thorough way of following them up, moved 102 barriers by 4 kJ/mol (6%) on average, 13 of them by over 10, and by at most 26. Converging and vibrating the structures again in a triple-zeta basis on every atom moved 21 smaller cases' barriers by 1.2 kJ/mol (1.4%) on average, and by at most 4. The forces leave out the grid's response. Adding it, on a finer grid, moved 34 structures' free energies by 0.3 kJ/mol on average (0.4% of a typical barrier), and by at most 3.", "separate_reactants": {"about": "The zero of every level is the cluster alone at 1 mol/L, and the etchant together with its waters at 13.8 mol/L, which is pure water's 55.3 shared among such clusters, each in the continuum. Its metal has taken up no more water there, so the other levels include any that it then binds.", "cluster": {"centre": "In2", "centre's_charge": 1.06, "centre's_neighbours": [{"atoms": "In2–As5", "group": "AsH₂, which leaves", "length_ang": 2.589, "bond_order": 0.97, "charge": -0.1}, {"atoms": "In2–O1", "group": "OH₂", "length_ang": 2.302, "bond_order": 0.25, "charge": -0.72, "hydrogen_bonds_accepted": 0, "angle_from_the_leaving_atom": 106}, {"atoms": "In2–Cl3", "group": "Cl", "length_ang": 2.446, "bond_order": 0.67, "charge": -0.55, "hydrogen_bonds_accepted": 0, "angle_from_the_leaving_atom": 126}, {"atoms": "In2–Cl4", "group": "Cl", "length_ang": 2.449, "bond_order": 0.67, "charge": -0.55, "hydrogen_bonds_accepted": 0, "angle_from_the_leaving_atom": 123}], "highest_filled_eV": -9.009, "lowest_empty_eV": 0.092}, "etchant_with_its_waters": {"molecules": "4 H₂O", "highest_filled_eV": -11.552}}, "mechanism": "hydrolysis, in which the metal's uptake of water isn't counted as a step of its own", "lowest_path_found": [{"point": "the reactants' complex", "molecules": "AsInH₄OCl₂ + 4 H₂O", "free_energy_at_25_C_kJ_per_mol": {"ωB97M-V": 6.6, "PBE0-D3(BJ)": 0.9, "r²SCAN-D4": 1.7, "LC-ωPBE-D3(BJ)": 4.2, "ωB97M-V in C-PCM": 10.6}, "energy_without_thermal_terms_by_ωB97M-V_kJ_per_mol": -46.6, "centre": "In2", "centre's_charge": 1.03, "centre's_neighbours": [{"atoms": "In2–As5", "group": "AsH₂, which leaves", "length_ang": 2.589, "bond_order": 0.95, "charge": -0.12}, {"atoms": "In2–O1", "group": "OH₂", "length_ang": 2.235, "bond_order": 0.3, "charge": -0.76, "hydrogen_bonds_accepted": 0, "angle_from_the_leaving_atom": 111}, {"atoms": "In2–Cl3", "group": "Cl", "length_ang": 2.479, "bond_order": 0.62, "charge": -0.54, "hydrogen_bonds_accepted": 1, "angle_from_the_leaving_atom": 117}, {"atoms": "In2–Cl4", "group": "Cl", "length_ang": 2.444, "bond_order": 0.69, "charge": -0.53, "hydrogen_bonds_accepted": 0, "angle_from_the_leaving_atom": 128}]}, {"point": "saddle 1", "what": "Between the two ends of its descents, H16 moves from O7 to As5.", "unstable_mode_per_cm": "811i", "that_mode_mostly_changes": ["O7–H16", "As5–H16"], "free_energy_at_25_C_kJ_per_mol": {"ωB97M-V": 92.2, "PBE0-D3(BJ)": 75.3, "r²SCAN-D4": 73.1, "LC-ωPBE-D3(BJ)": 69.8, "ωB97M-V in C-PCM": 99.7}, "energy_without_thermal_terms_by_ωB97M-V_kJ_per_mol": 50.6, "centre": "In2", "centre's_charge": 1.14, "centre's_neighbours": [{"atoms": "In2–As5", "group": "AsH₃, which leaves", "length_ang": 2.591, "bond_order": 0.76, "charge": 0.14}, {"atoms": "In2–O1", "group": "OH", "length_ang": 2.1, "bond_order": 0.47, "charge": -0.9, "hydrogen_bonds_accepted": 2, "angle_from_the_leaving_atom": 105}, {"atoms": "In2–Cl3", "group": "Cl", "length_ang": 2.437, "bond_order": 0.69, "charge": -0.54, "hydrogen_bonds_accepted": 0, "angle_from_the_leaving_atom": 118}, {"atoms": "In2–Cl4", "group": "Cl", "length_ang": 2.437, "bond_order": 0.69, "charge": -0.54, "hydrogen_bonds_accepted": 0, "angle_from_the_leaving_atom": 116}], "other_changing_bonds": [{"atoms": "As5–H16", "length_ang": 1.655, "bond_order": 0.68}, {"atoms": "O7–H16", "length_ang": 1.415, "bond_order": 0.26}]}, {"point": "intermediate 1", "what": "an intermediate with the bond whole, and no new group other than water on the metal", "molecules": "AsInH₈O₃Cl₂ + 2 H₂O", "free_energy_at_25_C_kJ_per_mol": {"ωB97M-V": 41.7, "PBE0-D3(BJ)": 52.2, "r²SCAN-D4": 34.7, "LC-ωPBE-D3(BJ)": 29.4, "ωB97M-V in C-PCM": 37.0}, "energy_without_thermal_terms_by_ωB97M-V_kJ_per_mol": -5.9, "centre": "In2", "centre's_charge": 1.21, "centre's_neighbours": [{"atoms": "In2–As5", "group": "AsH₃, which leaves", "length_ang": 2.776, "bond_order": 0.49, "charge": 0.29}, {"atoms": "In2–O1", "group": "OH₂", "length_ang": 2.341, "bond_order": 0.24, "charge": -0.75, "hydrogen_bonds_accepted": 0, "angle_from_the_leaving_atom": 88}, {"atoms": "In2–Cl3", "group": "Cl", "length_ang": 2.497, "bond_order": 0.62, "charge": -0.58, "hydrogen_bonds_accepted": 0, "angle_from_the_leaving_atom": 97}, {"atoms": "In2–Cl4", "group": "Cl", "length_ang": 2.497, "bond_order": 0.61, "charge": -0.58, "hydrogen_bonds_accepted": 0, "angle_from_the_leaving_atom": 94}, {"atoms": "In2–O6", "group": "OH₂", "length_ang": 2.303, "bond_order": 0.26, "charge": -0.74, "hydrogen_bonds_accepted": 0, "angle_from_the_leaving_atom": 171}, {"atoms": "In2–O9", "group": "OH", "length_ang": 2.146, "bond_order": 0.41, "charge": -0.9, "hydrogen_bonds_accepted": 2, "angle_from_the_leaving_atom": 91}], "imaginary_modes_counted_as_real_per_cm": ["26i"]}, {"point": "saddle 2", "what": "Between the two ends of its descents, In2–As5 breaks.", "unstable_mode_per_cm": "64i", "that_mode_mostly_changes": ["In2–As5"], "free_energy_at_25_C_kJ_per_mol": {"ωB97M-V": 50.5, "PBE0-D3(BJ)": 64.7, "r²SCAN-D4": 47.3, "LC-ωPBE-D3(BJ)": 44.8, "ωB97M-V in C-PCM": 44.6}, "energy_without_thermal_terms_by_ωB97M-V_kJ_per_mol": 7.0, "centre": "In2", "centre's_charge": 1.29, "centre's_neighbours": [{"atoms": "In2–As5", "group": "AsH₃, which leaves", "length_ang": 3.637, "bond_order": 0.13, "charge": 0.15}, {"atoms": "In2–O1", "group": "OH₂", "length_ang": 2.301, "bond_order": 0.27, "charge": -0.74, "hydrogen_bonds_accepted": 0, "angle_from_the_leaving_atom": 90}, {"atoms": "In2–Cl3", "group": "Cl", "length_ang": 2.418, "bond_order": 0.7, "charge": -0.52, "hydrogen_bonds_accepted": 0, "angle_from_the_leaving_atom": 76}, {"atoms": "In2–Cl4", "group": "Cl", "length_ang": 2.424, "bond_order": 0.69, "charge": -0.54, "hydrogen_bonds_accepted": 0, "angle_from_the_leaving_atom": 171}, {"atoms": "In2–O6", "group": "OH₂", "length_ang": 2.304, "bond_order": 0.27, "charge": -0.74, "hydrogen_bonds_accepted": 0, "angle_from_the_leaving_atom": 79}, {"atoms": "In2–O9", "group": "OH", "length_ang": 2.093, "bond_order": 0.48, "charge": -0.9, "hydrogen_bonds_accepted": 2, "angle_from_the_leaving_atom": 71}], "other_imaginary_modes_counted_as_real_per_cm": ["35i"]}, {"point": "the products' complex", "molecules": "InH₇O₄Cl₂ + AsH₃ + H₂O", "free_energy_at_25_C_kJ_per_mol": {"ωB97M-V": 41.2, "PBE0-D3(BJ)": 61.8, "r²SCAN-D4": 39.2, "LC-ωPBE-D3(BJ)": 37.9, "ωB97M-V in C-PCM": 35.8}, "energy_without_thermal_terms_by_ωB97M-V_kJ_per_mol": 0.6, "centre": "In2", "centre's_charge": 1.33, "centre's_neighbours": [{"atoms": "In2–As5", "group": "AsH₃, which leaves", "length_ang": 4.663, "bond_order": 0, "charge": 0.12}, {"atoms": "In2–O1", "group": "OH₂", "length_ang": 2.332, "bond_order": 0.23, "charge": -0.72, "hydrogen_bonds_accepted": 0}, {"atoms": "In2–Cl3", "group": "Cl", "length_ang": 2.457, "bond_order": 0.65, "charge": -0.56, "hydrogen_bonds_accepted": 0}, {"atoms": "In2–Cl4", "group": "Cl", "length_ang": 2.484, "bond_order": 0.63, "charge": -0.58, "hydrogen_bonds_accepted": 0}, {"atoms": "In2–O6", "group": "OH₂", "length_ang": 2.293, "bond_order": 0.27, "charge": -0.73, "hydrogen_bonds_accepted": 0}, {"atoms": "In2–O8", "group": "OH₂", "length_ang": 2.329, "bond_order": 0.23, "charge": -0.72, "hydrogen_bonds_accepted": 0}, {"atoms": "In2–O9", "group": "OH", "length_ang": 2.105, "bond_order": 0.48, "charge": -0.96, "hydrogen_bonds_accepted": 1}]}], "barrier": {"at_25_C_kJ_per_mol": {"ωB97M-V": 92.2, "PBE0-D3(BJ)": 75.3, "r²SCAN-D4": 73.1, "LC-ωPBE-D3(BJ)": 69.8, "ωB97M-V in C-PCM": 99.7}, "range_over_the_methods_kJ_per_mol": 29.9, "that_range_as_percent_of_ωB97M-V's_barrier": 32, "by_ωB97M-V_it_runs": "from the separate reactants to saddle 1", "its_parts_by_ωB97M-V_kJ_per_mol": {"energy_in_a_vacuum": 33.6, "the_continuum": 16.9, "zero_point_energy": -6.6, "thermal_enthalpy": -2.4, "minus_T_times_entropy": 50.6}, "the_same_rise_by_the_structures'_B3LYP-D4_kJ_per_mol": 79.2}, "rates": [{"celsius": 25, "barrier_by_ωB97M-V_kJ_per_mol": 92.2, "log10_of_the_rate_per_second_in_pure_water": {"ωB97M-V": -3.4, "PBE0-D3(BJ)": -0.4, "r²SCAN-D4": 0.0, "LC-ωPBE-D3(BJ)": 0.6, "ωB97M-V in C-PCM": -4.7}}, {"celsius": 80, "barrier_by_ωB97M-V_kJ_per_mol": 102.1, "log10_of_the_rate_per_second_in_pure_water": {"ωB97M-V": -2.2, "PBE0-D3(BJ)": 0.3, "r²SCAN-D4": 0.6, "LC-ωPBE-D3(BJ)": 1.1, "ωB97M-V in C-PCM": -3.3}}, {"celsius": 160, "barrier_by_ωB97M-V_kJ_per_mol": 116.6, "log10_of_the_rate_per_second_in_pure_water": {"ωB97M-V": -1.1, "PBE0-D3(BJ)": 0.9, "r²SCAN-D4": 1.2, "LC-ωPBE-D3(BJ)": 1.6, "ωB97M-V in C-PCM": -2.0}}], "net_reaction": {"about": "That bond's reaction with the neutral reagent, between separate molecules in the continuum with no explicit water, each at 1 mol/L but for water, which is pure. Against eight measured equilibria, ωB97M-V's net reactions are 28 kJ/mol (109%) too favourable for the four in which HF replaces a borate's OH, and 6 (47%) off on average for the rest.", "smiles": "O + [OH2]->[In]([Cl])([Cl])[AsH2] >> [AsH3] + [OH][In](<-[OH2])([Cl])[Cl]", "free_energy_at_25_C_kJ_per_mol": {"ωB97M-V": 50.2, "PBE0-D3(BJ)": 61.7, "r²SCAN-D4": 51.1, "LC-ωPBE-D3(BJ)": 44.6, "CCSD(T)": 49.0, "ωB97M-V in C-PCM": 50.7}, "energy_without_thermal_terms_by_ωB97M-V_kJ_per_mol": 70.6}, "starts_in_the_search": 10613, "series": ["InCl₂(H₂O) bound to an element of group V, in which what changes is the group that leaves", "InCl₂(H₂O)–AsH₂ with each etchant"], "structures_ang": {"the separate cluster": ["O -0.524 0.337 1.887", "In -0.315 -0.318 -0.310", "Cl -2.644 0.246 -0.800", "Cl -0.391 -2.733 0.087", "As 1.775 0.906 -1.223", "H 0.308 0.276 2.389", "H -1.181 -0.153 2.412", "H 0.927 1.670 -2.238", "H 2.046 -0.232 -2.205"], "the reactants' complex": ["O -1.652 0.459 -0.543", "In -0.506 -1.110 -1.649", "Cl 0.122 0.349 -3.553", "Cl -2.467 -2.301 -2.492", "As 1.409 -2.047 -0.182", "O 0.329 0.253 2.492", "O -2.162 -0.669 1.819", "O 0.306 2.057 0.374", "O 2.317 1.398 -1.342", "H -1.973 0.054 0.315", "H -1.002 1.157 -0.250", "H 0.464 -3.026 0.513", "H 1.803 -3.070 -1.245", "H 0.392 0.934 1.783", "H 0.978 -0.422 2.236", "H -2.822 -0.246 2.388", "H -1.284 -0.381 2.177", "H 1.074 1.905 -0.238", "H 0.240 3.016 0.498", "H 2.636 0.557 -0.975", "H 1.798 1.132 -2.126"], "saddle 1": ["O -1.152 0.484 -1.461", "In -0.275 2.250 -0.739", "Cl 1.163 3.027 -2.547", "Cl -2.066 3.894 -0.569", "As 0.863 1.567 1.486", "O 0.918 -1.159 -1.941", "O -0.044 -1.291 2.075", "O -2.222 -0.972 0.512", "O 1.648 -2.449 0.334", "H -1.709 0.644 -2.238", "H -1.881 -0.406 -0.239", "H 2.345 1.751 1.327", "H 0.536 2.609 2.517", "H 1.626 -0.583 -2.268", "H 0.140 -0.549 -1.795", "H 0.441 0.030 1.931", "H 0.576 -1.794 1.476", "H -0.890 -1.213 1.549", "H -2.920 -0.446 0.931", "H 1.510 -3.395 0.174", "H 1.393 -2.000 -0.515"], "intermediate 1": ["O 1.257 0.600 -1.143", "In 0.449 0.417 1.046", "Cl -0.617 0.357 3.304", "Cl 2.521 1.664 1.670", "As 1.678 -2.068 1.184", "O -0.470 2.480 0.592", "O -0.163 -1.450 -2.131", "O -2.543 1.660 -0.872", "O -1.247 -0.437 0.047", "H 2.221 0.495 -1.188", "H -0.714 -1.249 -2.903", "H 2.704 -2.389 0.130", "H 0.786 -3.275 1.065", "H -1.279 2.352 0.018", "H -2.190 0.778 -0.545", "H 2.450 -2.426 2.426", "H -3.404 1.774 -0.443", "H 0.869 -0.148 -1.674", "H 0.128 3.060 0.093", "H -1.727 -1.016 0.658", "H -0.707 -1.179 -1.333"], "saddle 2": ["O -0.345 -0.498 2.577", "In 0.949 -0.666 0.682", "Cl 2.660 0.636 1.787", "Cl 1.487 -3.021 0.886", "As 0.140 2.768 -0.203", "O 2.095 -0.423 -1.302", "O -2.520 -1.590 1.475", "O 0.088 -1.317 -2.822", "O -0.847 -0.633 -0.391", "H -1.224 -0.928 2.380", "H -3.341 -1.077 1.521", "H 1.357 3.223 -0.996", "H -0.829 3.639 -0.992", "H 1.467 -0.713 -2.025", "H -0.250 -0.722 -3.509", "H 0.341 3.799 0.899", "H -2.041 -1.257 0.666", "H 0.017 -0.942 3.362", "H -0.427 -1.093 -1.998", "H -1.079 0.305 -0.505", "H 2.302 0.508 -1.491"], "the products' complex": ["O 1.517 -2.879 -0.561", "In -0.019 -1.348 0.296", "Cl 1.531 -0.971 2.165", "Cl -1.472 -3.050 1.376", "As 1.531 2.967 1.146", "O -1.309 0.435 0.938", "O -2.439 0.785 -1.444", "O 1.285 0.199 -0.857", "O -0.976 -1.409 -1.578", "H 1.829 -3.552 0.067", "H -3.386 0.584 -1.490", "H 0.401 3.039 2.165", "H 1.560 4.469 0.904", "H -0.777 1.209 1.194", "H 0.871 0.433 -1.705", "H 2.626 2.995 2.202", "H -1.967 -0.085 -1.624", "H 1.147 -3.376 -1.310", "H -1.522 -2.208 -1.634", "H 1.395 1.050 -0.375", "H -1.825 0.714 0.126"]}, "run_times": ["search by a learned potential (OrbMol-v2) plus a model of solvation, 5 runs (12 to 21 atoms): 147 to 1,044 s each on 16 vCPUs (AMD EPYC, Intel Xeon).", "convergence of saddles, with the descents to their ends, by B3LYP-D4 in C-PCM water, in PySCF, 2 runs (21 atoms): 549 to 765 s each on 8 vCPUs (AMD EPYC, Intel Xeon).", "relaxation of the lowest candidates by B3LYP-D4 in C-PCM water, in PySCF, 4 runs (21 atoms): 394 to 566 s each on 8 vCPUs (AMD EPYC, Intel Xeon).", "vibrations by B3LYP-D4 in C-PCM water, in PySCF, 6 runs (21 atoms): 581 to 893 s each on 16 vCPUs (AMD EPYC, Intel Xeon).", "def2-TZVPD single points in PySCF, in four functionals in SMD water, and in ωB97M-V also in C-PCM and a vacuum, 11 runs (3 to 21 atoms): 18 to 1,072 s each on 4 vCPUs (AMD EPYC, Intel Xeon).", "search by a learned potential (OrbMol-v2) plus a model of solvation, 4 runs (3 to 9 atoms): 10 to 188 s each on 4 vCPUs (AMD EPYC).", "relaxation of the lowest candidates by B3LYP-D4 in C-PCM water, in PySCF, 5 runs (3 to 12 atoms): 17 to 174 s each on 4 vCPUs (AMD EPYC, Intel Xeon).", "vibrations by B3LYP-D4 in C-PCM water, in PySCF, 5 runs (3 to 12 atoms): 7 to 259 s each on 4 vCPUs (AMD EPYC, Intel Xeon)."]}